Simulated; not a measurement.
{"formula": "Zr3Pd2Al", "space_group": "P4/mmm", "property": "orbital make-up of the electronic states", "method": {"name": "r²SCAN, with Löwdin's projections of the states", "program": "our DFT code", "known_error": "In our tests on 61 crystals, our DFT code and VASP agreed within 0.05 eV on a centre and 1 point on a share nine times in ten, but another choice of orbitals often changes a share by 10 to 60% of itself, and typically moves a centre by 0.1 eV, or by 0.3 for an early metal's d and 0.7 for a metal's p."}, "notes": ["Our DFT code projects the states on free atoms' orbitals, made orthogonal by Löwdin's method, and our own script averages over energy, so counts and shares are approximate.", "A shell's centre is the mean energy of the middle 80% of its filled states, over all its element's atoms, and its marks are the means around their 10% and 90% points. Its count includes its share of the bonds, so a formally empty shell has one too.", "Energies are from the Fermi level, and states are counted down to −12 eV, or −17 for Zr 4d and Al 3p. A shell may have gaps between its marks, so its centre is a mean and needn't be a level. Weight in a distant band can pull a mark far out, and the centre too.", "Densities of states are of both spins, and are converged to about 5%, except beside narrow peaks and in dips. Those at the Fermi level are averaged over about 0.1 eV, so beside a steep edge they take in its tail.", "The rest of the states lies in shells that aren't named, such as most elements' outer s, or in no orbital, as between the atoms. Most metals' empty p shells aren't projected on, so their neighbours' counts and shares take in part of that weight."], "values": {"filled_shells": {"Zr 4d": {"electrons_per_atom": 3.1, "centre_eV": -1.98, "lower_mark_eV": -4.6, "upper_mark_eV": -0.2}, "Pd 4d": {"electrons_per_atom": 9.2, "centre_eV": -3.64, "lower_mark_eV": -4.6, "upper_mark_eV": -2.1}, "Al 3p": {"electrons_per_atom": 2.2, "centre_eV": -2.61, "lower_mark_eV": -5.8, "upper_mark_eV": -0.9}}, "states_at_the_fermi_level_per_eV_per_atom": 0.91, "mean_states_per_eV_per_atom_in_ranges_from_the_fermi_level": {"−1.5 to 0 eV": 0.75, "−0.3 to 0 eV": 0.89, "0 to 0.3 eV": 0.86, "0 to 1.5 eV": 0.79}, "shares_at_the_fermi_level_percent": {"Zr 4d": 70, "Pd 4d": 14, "Al 3p": 4, "the rest": 12}, "states_at_the_fermi_level_per_eV_per_atom_of_its_element": {"Zr 4d": 1.27, "Pd 4d": 0.37, "Al 3p": 0.23}}, "structure": {"cell": {"a": 3.049, "c": 11.932}, "sites": [["Zr", "1a", 0, 0, 0], ["Zr", "2g", 0, 0, 0.3279], ["Pd", "2h", 0.5, 0.5, 0.1621], ["Al", "1d", 0.5, 0.5, 0.5]], "relaxed_in": "r²SCAN", "starting_structure": "a calculated one from the Alexandria database"}, "ground_state": {"method": "r²SCAN", "program": "our DFT code", "energy_above_hull_meV_per_atom": 93, "magnetic_order": "none"}, "notes_on_the_results": {"notes": ["Within 1.5 eV of the Fermi level the density of states, per eV and atom and averaged over about 0.1 eV, is highest (0.91) at the Fermi level. Within 1.5 eV of the Fermi level it is lowest (0.51) at −1.30 eV."]}, "run_times": {"this_property": ["Our DFT code, r²SCAN single point with density of states (6 atoms, 432 k-points, 2,646-point k-mesh for the density of states): 40 s on 4 vCPUs (Intel Xeon)."]}}